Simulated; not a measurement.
{"formula": "Ca3P2", "space_group": "C2/m", "property": "relaxed structure and formation energy", "method": {"name": "r²SCAN+rVV10", "program": "dft", "known_error": "On compounds with a large volume per atom in our tests, it missed measured formation enthalpies by 0.06 eV per atom and volumes by 1.7% on average. Its competing phases and elements may have used any of our builds. Put on one zero, their energies agreed within 0.13 meV per atom in nine of ten, but about one magnetic run in fifty ended in another state."}, "notes": ["A learned potential took the relaxation's first steps, and DFT finished it. No distortion of lower symmetry was looked for, except any that an order of spins or orbitals brings, so the crystal may be unstable against one.", "The hull is built from a list of measured and predicted phases of these elements, in the same method. Most of those were relaxed by a learned potential and then loosely by DFT, which in a few left the potential's cell as it was.", "A label such as Ca1 counts that element's sites, in the structure's order.", "The formation energy is relative to fcc Ca and black P (measured enthalpies usually start from red P or else from white P, which lies higher).", "The gap in r²SCAN+rVV10 is typically 20 to 30% too narrow, by our tests."], "structure": {"cell": {"a": 16.991, "b": 4.459, "c": 10.763, "beta": 98.31}, "sites": [["Ca", "2a", 0, 0, 0], ["Ca", "4i", 0.0278, 0, 0.6596], ["Ca", "4i", 0.2945, 0, 0.3728], ["Ca", "4i", 0.3265, 0, 0.0271], ["Ca", "4i", 0.3705, 0, 0.712], ["P", "4i", 0.1395, 0, 0.4831], ["P", "4i", 0.182, 0, 0.1369], ["P", "4i", 0.4666, 0, 0.186]], "relaxed_in": "r²SCAN+rVV10", "before_relaxation": {"source": "a calculated one from the Open Quantum Materials Database", "space_group": "C2/m", "cell": {"a": 17.143, "b": 4.466, "c": 10.804, "beta": 98.33}, "sites": [["Ca", "2a", 0, 0, 0], ["Ca", "4i", 0.0283, 0, 0.6603], ["Ca", "4i", 0.2933, 0, 0.3747], ["Ca", "4i", 0.3271, 0, 0.0279], ["Ca", "4i", 0.371, 0, 0.7131], ["P", "4i", 0.139, 0, 0.4825], ["P", "4i", 0.1828, 0, 0.1373], ["P", "4i", 0.4675, 0, 0.1848]]}}, "values": {"formation_energy_eV_per_atom": -1.333, "energy_above_hull_meV_per_atom": 0, "cohesive_energy_eV_per_atom": 4.08, "band_gap_eV": 2.0, "gap_is_direct": false, "least_direct_gap_eV": 2.13, "density_g_per_cm3": 2.25, "volume_Å3_per_atom": 26.9, "magnetic_order": "none", "dimensions_of_bonding": 3, "is_polar": false, "nearest_neighbours_Å": {"Ca–P": 2.72}, "neighbours": {"Ca1": "6 P (4 at 3.10 and 2 at 3.23 Å) [CaP₆ octahedron]", "Ca2": "4 P (2 at 2.77, 1 at 2.87 and 1 at 3.03 Å) [CaP₄ tetrahedron, angles 105 to 115°]", "Ca3": "4 P (2 at 2.85, 1 at 2.95 and 1 at 3.04 Å) [CaP₄, with angles of 81, 95, 103 and 129°]", "Ca4": "4 P (1 at 2.72, 2 at 2.83 and 1 at 2.87 Å) [CaP₄ tetrahedron, angles 104 to 118°]", "Ca5": "5 P (1 at 2.83, 2 at 2.97 and 2 at 3.05 Å) [CaP₅ square pyramid]", "P1 and P2": "7 Ca at 2.83 to 3.23 Å", "P3": "6 Ca at 2.72 to 3.10 Å"}, "shortest_distances_of_other_pairs_Å": {"Ca–Ca": 3.41}, "lowest_mixture_of_other_formulas": [{"formula": "Ca5P3", "space_group": "P6_3/mcm", "share_of_atoms": 0.533, "formation_energy_eV_per_atom": -1.28, "structure_is_by_analogy": true}, {"formula": "Ca4P3", "space_group": "Pbam", "share_of_atoms": 0.467, "formation_energy_eV_per_atom": -1.353, "structure_is_by_analogy": true}], "energy_above_that_mixture_meV_per_atom": -19}, "measured": ["Measured on Ca3P2 (trigonal, R3m): density 2.51 g/cm³.", "Measured on Ca3P2 (tetragonal): density 2.51 g/cm³ (288 K).", "Measured on Ca3P2 (phase not stated): formation enthalpy -506 kJ/mol (single crystal, 298 K).", "Measured on Ca3P2 (phase not stated): formation enthalpy -506.3 kJ/mol (298 K).", "Measured on Ca3P2 (phase not stated): formation enthalpy -506.5 kJ/mol (298 K, relative to white phosphorus)."], "notes_on_the_results": {"notes": ["Through its 4 to 6 P, each Ca shares edges with 4 to 12 Ca, and corners with 8 to 14 Ca (Ca–P–Ca 82 to 166°).", "Another structure of this formula, one built by analogy with a form of Sr₃P₂, in space group I-42d, lies 13 meV per atom above the crystal.", "The relaxed crystal is itself among the listed phases, one from OQMD.", "No moments survive from a start with parallel spins.", "The band gap is indirect, from Γ to the zone-boundary point k = (0.5, 0.5, −0.5). The least direct gap lies at a point near k = (0.5, 0, 0.11). Here k is in the reciprocal axes of the conventional cell."]}, "run_times": {"relaxation_and_ground_state": ["The learned potential PET-MAD, first guess at the structure, which DFT may not use (15 atoms): 16 s on 4 vCPUs (AMD EPYC).", "r²SCAN+rVV10 single point, 2 runs (15 atoms): 8 s (30 k-points, spin-polarised) and 11 s (108 k-points) on 16 vCPUs (AMD EPYC).", "r²SCAN+rVV10 relaxation (15 atoms, 30 k-points, 5 steps): 7 s on 16 vCPUs (AMD EPYC).", "r²SCAN+rVV10 single point with band energies, 2 runs (15 atoms, 30 k-points): 8 s (bands at 44 k-points) and 11 s (bands at 63 k-points) on 16 vCPUs (AMD EPYC).", "r²SCAN+rVV10 single point with band energies (15 atoms, 30 k-points, bands at 10 k-points): 12 s on 4 vCPUs (AMD EPYC).", "Together these used 14 vCPU-minutes."]}}